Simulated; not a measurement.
{"formula": "Sb2Te2Se", "space_group": "R-3m", "property": "point defect", "of": {"defect": "F on Te's site"}, "method": {"name": "r²SCAN+rVV10 supercell at one k-point, searched from several starting structures in PBEsol, corrected for its size, and set against HSE06's band edges", "program": "VASP 6.6.1, with our DFT code for the band edges and the permittivity, and pydefect 0.10.1 for the correction", "known_error": "Twenty donors' levels were 0.15 eV from measured ones on average, but the seven deeper than 0.1 eV were 0.4 off and the worst 1.4; formation energies were 0.5 eV off for Schottky and Frenkel pairs, nearly all in halides, and a like calculation of neutral oxygen vacancies was 0.8 eV off."}, "notes": ["Charges from +1 to −1 were calculated, in a supercell of 50 atoms whose images lie 11.1 Å apart. There, at one mean-value k-point, away from Γ, VASP relaxed nine defect structures with PBEsol, and then, with r²SCAN+rVV10, the best at each charge that the defect held. A relaxation stops, often at its first step in the second functional, once it is predicted to gain under 4 meV more in the first or 8 meV in the second, and that gain is counted. One that runs out of steps may have up to 50 meV left. The size correction (after Kumagai and Oba) uses a static permittivity of 20 to 151 by axis, from our DFT code's perturbation theory with r²SCAN. That functional gives this crystal a direct gap of only 0.21 eV, so the permittivity is a rough one, from a coarse k-mesh that avoids the points of high symmetry.", "F₂ is taken as no richer than at 1000 K and 1 bar, and all else is at 0 K.", "The remaining notes are on the crystal's structure and ground state.", "The ground state's two gaps alone don't show whether spin–orbit coupling has inverted the bands.", "Without spin–orbit coupling, a narrow gap in r²SCAN+rVV10 of a compound of Sb, Te, Hg or Tl can be too wide as well as too narrow.", "With spin–orbit coupling a gap in r²SCAN+rVV10 is usually too narrow, unless the bands are inverted, so it needn't be nearer the real one than the gap without."], "caution": "Some of these results are doubtful; see the notes after them.", "values": {"host_band_gap_eV": 0.35, "stable_charges": [1, -1], "further_charges_may_be_stable": true, "transition_levels": [{"charges": "+1/-1", "above_valence_band_eV": 0.31, "below_conduction_band_eV": 0.04}], "formation_energy_with_fermi_level_at_valence_band_top_eV": {"+1": 0.89, "-1": 1.5}, "formation_energy_with_fermi_level_in_mid_gap_eV": 1.06, "growth_for_these_energies": {"favours_the_defect": "most", "chemical_potentials_from_elements_at_0_K_eV": {"F": -3.35, "Te": -0.25}, "in_equilibrium_with": ["elemental Sb", "solid SbF₃ from the Materials Project", "solid Sb₂Se₃ from the Materials Project"]}}, "structure": {"cell": {"a": 4.199, "c": 30.499}, "sites": [["Sb", "6c", 0, 0, 0.3919], ["Te", "6c", 0, 0, 0.218], ["Se", "3a", 0, 0, 0]], "relaxed_in": "r²SCAN+rVV10", "starting_structure": "a measured one from the Crystallography Open Database"}, "ground_state": {"method": "r²SCAN+rVV10", "program": "our DFT code", "energy_above_hull_meV_per_atom": 0, "magnetic_order": "none"}, "notes_on_the_results": {"notes": ["Aligned by the mean electrostatic potential, HSE06's valence-band top lies 0.12 eV below r²SCAN+rVV10's, and its conduction-band bottom 0.06 eV above r²SCAN+rVV10's, whose gap is 0.16 eV with the supercell's settings. These values leave out spin–orbit coupling, which narrows the ground state's gap by 0.11 eV. Unless it is said below, a deep level stays put while those edges move, so its depth changes by that edge's shift.", "The level (+1/−1) takes more than one electron at once, but there the charge 0 lies 0.04 eV higher by a hydrogen-like estimate, so near that a negative U isn't shown.", "At a charge of +1, it has 3 Sb at 2.05 to 3.05 Å, where Te had 3 Sb at 2.98 Å, and lies 1.0 Å off the site. At a charge of −1, it has 3 Sb at 1.99 to 3.10 Å, where Te had 3 Sb at 2.98 Å, and lies 1.1 Å off the site.", "The level (+1/−1) lies so near the conduction-band bottom that the charge −1 may not be stable. Only the nearest neighbours are listed, so longer bonds may be left out.", "The remaining notes are on the crystal's structure and ground state.", "Learned potentials relaxed some other structures of this formula and put them higher, and DFT didn't calculate them, so one may still be lower."]}, "run_times": {"this_property": ["Our DFT code, r²SCAN single point, 2 runs (5 atoms): 6 s (100 k-points) and 8 s (338 k-points) on 4 vCPUs (AMD EPYC).", "Our DFT code, r²SCAN single point with band energies, 4 runs (5 atoms): from 3 s (121 k-points, bands at 4 k-points) to 10 s (169 k-points, bands at 88 k-points) on 4 vCPUs (AMD EPYC), summing to 22 s.", "Our DFT code, HSE06 single point with band energies, 4 runs (5 atoms, 100 k-points): from 37 s (bands at 3 k-points) to 56 s (bands at 4 k-points) on 16 vCPUs (AMD EPYC), summing to 3.1 min.", "Our DFT code, r²SCAN DFPT permittivity and Born charges with their ground state (5 atoms, 64 k-points): 3.5 min on 4 vCPUs (AMD EPYC).", "Our DFT code, r²SCAN DFPT Γ-point phonons with their ground state (5 atoms, 64 k-points): 4.2 min on 4 vCPUs (AMD EPYC).", "pydefect, finite-size charge corrections, 8 runs: 2 to 3 s each on 4 vCPUs (AMD EPYC), summing to 22 s.", "Its runs, timed or not, include those on the perfect crystal, and any on an element, but not those behind its hull of competing phases."]}}